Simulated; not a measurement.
{"formula": "NbV3C2P2", "space_group": "P3m1", "property": "plasma frequency and Fermi velocity", "method": {"name": "r²SCAN", "program": "The DFT code and BoltzTraP2 26.3.1", "known_error": "In our tests on 28 metals, its plasma frequencies missed the measured ones by 13% in the median and were mostly too high, most of all in the magnets Fe and FeSn, at 1.7 and 2.6 times the measured."}, "notes": ["BoltzTraP2 interpolated the bands from 1827 irreducible k-points. The sums over the Fermi surface are at 300 K, without spin–orbit coupling. The plasma frequency is Drude's, unscreened. All electrons are taken to have one mean free path λ, which isn't calculated. Correlations that make electrons heavier are left out."], "structure": {"cell": {"a": 3.135, "c": 10.988}, "sites": [["Nb", "1a", 0, 0, 0], ["V", "1a", 0, 0, 0.3099], ["V", "1b", "1/3", "2/3", 0.4994], ["V", "1b", "1/3", "2/3", 0.7944], ["C", "1c", "2/3", "1/3", 0.4045], ["C", "1c", "2/3", "1/3", 0.8866], ["P", "1a", 0, 0, 0.6464], ["P", "1b", "1/3", "2/3", 0.1633]], "relaxed_in": "r²SCAN", "starting_structure": "a calculated one from the Open Quantum Materials Database"}, "values": {"plasma_frequency_eV": 3.95, "rms_fermi_velocity_1e5_m_per_s": 4.26, "resistivity_times_mean_free_path_1e-16_ohm_m2": 13.9, "lowest_plasma_frequency_eV": 3.89, "highest_plasma_frequency_eV": 4.08, "resistivity_times_mean_free_path_along_best_axis_1e-16_ohm_m2": 13.8, "resistivity_times_mean_free_path_along_worst_axis_1e-16_ohm_m2": 14.2}, "ground_state": {"method": "r²SCAN", "program": "dft", "energy_above_hull_meV_per_atom": 37, "magnetic_order": "none"}, "notes_on_the_results": {"notes": ["The plasma frequency is 3.89 eV in the ab plane and 4.08 along c, with a root mean square of 3.95. On their own k-mesh, these sums have 0.38 states per eV and atom at the Fermi level.", "The resistivity times λ is 13.8 × 10⁻¹⁶ Ω m² in the ab plane and 14.2 along c, with a harmonic mean of 13.9."]}, "run_times": {"this_property": ["r²SCAN single point with band energies (8 atoms, 588 k-points, bands at 101 k-points): 20 s on 4 vCPUs (AMD EPYC).", "r²SCAN single point with band energies, 6 runs (8 atoms, 588 k-points): from 10 s (bands at 256 k-points) to 25 s (bands at 1,827 k-points) on 16 vCPUs (AMD EPYC), summing to 84 s.", "BoltzTraP2, band interpolation and Boltzmann transport, 4 runs (8 atoms, 6 bands): from 4 s (101 irreducible k-points) to 24 s (1,827 irreducible k-points) on 4 vCPUs (AMD EPYC), summing to 38 s.", "Together these used 26 vCPU-minutes."]}}